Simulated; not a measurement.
{"formula": "C2H8Cl2CuN4", "space_group": "C2/c", "property": "surface energy and band edges", "of": {"face": "(1 0 0)", "termination": "H, with H at 0.67 Å, C at 0.91 Å, H at 1.04 Å, H at 1.16 Å and H at 1.52 Å beneath it as cut"}, "method": {"name": "r²SCAN+rVV10 on a slab, with HSE06 for the band edges that are marked so", "program": "dft", "known_error": "Magnets with a gap are untested, and on ten faces of other crystals ionisation energies were on average 0.8 eV too low in r²SCAN and 0.4 eV off in HSE06, and up to 1.7 and 1.1 too low."}, "notes": ["The slab was started in the crystal's magnetic order, and no other was tried at the face.", "Layers, chains or molecules can stay where the learned potential left them, with forces under the limit, so the outer atoms' moves are unsure.", "The moments are sizes, for each element's outermost atoms, however deep those lie. Each is within a sphere whose radius is about 0.4 of its atom's shortest bond, so a change in that bond at the face changes the value by that alone.", "The cut isn't flat, but goes round some atoms.", "The cut breaks only hydrogen bonds, 3.4 H···Cl (2.33 Å) per nm², for the two new faces together.", "The slab's atoms weren't shaken in DFT, so any distortion that orders the orbitals at the face may have been missed. In our tests with a U on six faces whose ions have a choice of orbitals, shaking lowered two surface energies, by 12 and 23%.", "The slab is bare and stoichiometric. A learned potential (PET-OMat) chose its cut and starting positions, from which r²SCAN+rVV10 relaxed it, with its middle held. A reconstruction may have been missed.", "The remaining notes are on the crystal's structure and ground state.", "r²SCAN makes azides too stable beside N₂. So an azide can seem stable though the real one would release energy by giving off N₂.", "r²SCAN binds monovalent Cu in halides too weakly against divalent Cu and the metal, by 0.3 to 0.5 eV for each Cu atom in our tests against measurement. So it makes the real CuCl, CuBr and CuI unstable, and halides with less Cu too stable.", "Without a U, the gap in r²SCAN+rVV10 of a compound with moments on an open d shell can be several times too narrow.", "r²SCAN+rVV10 can choose the wrong magnetic order, or give one to a crystal that really has none."], "values": {"surface_energy_J_per_m2": 0.18, "ionisation_energy_eV": 5.37, "electron_affinity_eV": 4.0, "ionisation_energy_hse06_eV": 6.17, "electron_affinity_hse06_eV": 3.11, "gap_at_face_eV": 1.37, "tensile_surface_stress_averaged_over_directions_N_per_m": 0.1, "outer_atoms_move_out_from_slab_middle_A": {"H": 0.06}, "moment_within_spheres_of_topmost_atoms_μB": {"Cu": 0.56}, "their_moment_within_spheres_in_the_crystal_μB": {"Cu": 0.56}}, "structure": {"cell": {"a": 14.855, "b": 10.998, "c": 10.571, "beta": 120.42}, "sites": [["Cu", "8f", 0.0349, 0.1067, 0.4346], ["C", "8f", 0.1516, 0.4791, 0.8155], ["C", "8f", 0.235, 0.3637, 0.2401], ["N", "8f", 0.0425, 0.0746, 0.9604], ["N", "8f", 0.0827, 0.148, 0.9189], ["N", "8f", 0.1212, 0.2165, 0.8801], ["N", "8f", 0.1752, 0.3902, 0.3142], ["H", "8f", 0.1051, 0.469, 0.8678], ["H", "8f", 0.1088, 0.4455, 0.7033], ["H", "8f", 0.1063, 0.3419, 0.2621], ["H", "8f", 0.1871, 0.3881, 0.1249], ["H", "8f", 0.1938, 0.0822, 0.7096], ["H", "8f", 0.2248, 0.4299, 0.8777], ["H", "8f", 0.2159, 0.3598, 0.4208], ["H", "8f", 0.2538, 0.2674, 0.2516], ["Cl", "8f", 0.0385, 0.31, 0.4629], ["Cl", "8f", 0.1441, 0.1049, 0.3439]], "relaxed_in": "r²SCAN+rVV10", "starting_structure": "a measured one from the Crystallography Open Database", "slab": {"atoms": 204, "thickness_A": 19.2, "surface_cell": {"a": 10.57, "b": 11.0, "gamma": 90.0}}}, "ground_state": {"method": "r²SCAN+rVV10", "program": "dft", "energy_above_hull_meV_per_atom": 278, "magnetic_order": "antiferromagnetic"}, "notes_on_the_results": {"notes": ["Another cut of this face gives 0.36 J/m².", "The remaining notes are on the crystal's structure and ground state.", "Its volume ends 6% smaller than in the measured structure from which it began. The calculation leaves out thermal and zero-point expansion."]}, "run_times": {"this_property": ["The learned potential PET-OMat, first guess at the structure, which DFT may not use (68 atoms): 28 s on 4 vCPUs (AMD EPYC).", "The learned potential PET-OMat, screening and relaxations of candidate slabs, 6 runs: from 10 s (at most 96 atoms) to 30 min (at most 200 atoms, 7 faces) on 16 vCPUs (AMD EPYC), summing to 54 min.", "r²SCAN+rVV10 relaxation in a fixed cell, 12 runs (spin-polarised, cell with vacuum): from 94 s (136 atoms, 4 k-points, 10 steps) to 6.7 min (204 atoms, 9 k-points, 8 steps) on 16 vCPUs, summing to 41 min.", "r²SCAN+rVV10 single point, 22 runs (spin-polarised): from 24 s (68 atoms, 3×3×3 k-mesh) to 8.1 min (204 atoms, 16 k-points, cell with vacuum) on 16 vCPUs, summing to 59 min.", "r²SCAN+rVV10 single point with band energies, 7 runs (spin-polarised): from 28 s (68 atoms, 12 k-points, bands at 1 k-point) to 11 min (204 atoms, 16 k-points, bands at 14 k-points, cell with vacuum) on 16 vCPUs, summing to 31 min.", "HSE06 single point with band energies (68 atoms, 12 k-points, bands at 2 k-points, spin-polarised): 78 s on 32 vCPUs (Intel Xeon).", "HSE06 single point, 6 runs (136 atoms, 4 k-points, spin-polarised, cell with vacuum): 5.0 to 19 min each on 16 vCPUs, summing to 69 min.", "Together these used 68 vCPU-hours.", "These runs were for 6 cuts of its faces together."]}}